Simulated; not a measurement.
{"formula": "Ge5Te4S", "space_group": "Imm2", "property": "phonon spectrum", "method": {"name": "harmonic phonons by finite displacements in r²SCAN+rVV10", "program": "Our DFT code for the forces and phonopy 4.13 for the interpolation, with our own scripts for the force constants and sums", "known_error": "In our tests of r²SCAN, 11 of 136 crystals with a measured structure had an imaginary mode, and in 7 crystals whose lowest mode was at 20i to 73i cm⁻¹, VASP's lay within 9 cm⁻¹ of it."}, "notes": ["The force constants are from frozen waves at 5 distinct wavevectors, on a superlattice that is at least 8 Å across.", "The LO–TO splitting is from Born charges and ε∞ found by perturbation theory in our DFT code with r²SCAN.", "The optical frequencies at Γ are without the shift of the longitudinal modes.", "The zone's boundary is listed only where a wave doubles the cell.", "The dispersion's lines are in the reciprocal axes of the conventional cell, and run from Γ up to the wave that doubles the primitive cell. A point with * is interpolated, which is least sure for the lowest branches, and can make a real mode imaginary. At ζ = 0 the longitudinal modes have their shift for that direction. On a superlattice under 10 Å across, a low mode with * can be off by half or more, as one was in our test of HfVGe.", "A negative frequency is an imaginary one.", "Wavevectors q are in the reciprocal axes of the conventional cell. After ≡ comes the shortest equivalent one.", "The values leave out spin–orbit coupling."], "caution": "Some of these results are doubtful; see the notes after them.", "values": {"has_imaginary_modes": true, "most_imaginary_frequency_cm-1": -69, "most_imaginary_at": "Γ", "highest_frequency_cm-1": 244, "optical_frequencies_at_gamma_cm-1": [-69, 37, 38, 41, 43, 58, 60, 63, 66, 71, 85, 86, 93, 94, 106, 109, 112, 124, 124, 127, 132, 145, 150, 153, 156, 183, 226], "highest_longitudinal_frequency_at_gamma_cm-1": 229, "frequencies_at_zone_boundary_cm-1": {"q = (0, 0, 1) ≡ (0, 1, 0)": [-53, 19, 19, 22, 23, 51, 52, 53, 54, 58, 58, 61, 73, 81, 92, 104, 110, 111, 117, 121, 123, 125, 126, 142, 147, 149, 153, 156, 198, 227], "q = (1/2, 0, 1/2)": [-46, 50, 59, 60, 63, 64, 67, 73, 77, 77, 81, 81, 83, 92, 96, 103, 108, 114, 122, 127, 129, 132, 134, 138, 140, 141, 149, 155, 164, 167], "q = (0, 1/2, 1/2)": [-32, 40, 51, 58, 71, 73, 75, 75, 78, 82, 86, 87, 90, 97, 100, 104, 116, 121, 126, 145, 152, 154, 154, 156, 162, 186, 187, 189, 198, 244], "q = (1/2, 1/2, 0)": [31, 59, 70, 70, 84, 91, 93, 93, 95, 96, 98, 100, 101, 102, 106, 108, 115, 121, 132, 136, 152, 152, 152, 158, 170, 178, 180, 186, 203, 211]}, "dispersion_cm-1": {"(ζ, 0, 0)": {"ζ = 0": [-69, 0, 0, 0, 37, 38, 41, 43, 58, 62, 63, 66, 71, 85, 86, 93, 94, 106, 112, 124, 124, 127, 132, 145, 149, 153, 156, 175, 183, 226], "ζ = 1/2*": [31, 60, 64, 76, 84, 89, 93, 93, 95, 96, 98, 100, 101, 101, 106, 110, 114, 121, 131, 136, 152, 152, 152, 157, 170, 178, 180, 186, 203, 211], "ζ = 1": [-53, 19, 19, 22, 23, 51, 52, 53, 54, 58, 58, 61, 73, 81, 92, 104, 110, 111, 117, 121, 123, 125, 126, 142, 147, 149, 153, 156, 198, 227]}, "(0, ζ, 0)": {"ζ = 0": [0, 0, 0, 15, 37, 38, 41, 43, 58, 60, 63, 66, 71, 86, 92, 93, 106, 109, 112, 124, 124, 127, 132, 136, 145, 150, 153, 156, 196, 226], "ζ = 1/2*": [-40, 10, 11, 28, 30, 31, 47, 49, 56, 61, 61, 71, 77, 79, 87, 102, 107, 111, 114, 124, 125, 126, 127, 140, 146, 150, 153, 156, 197, 227], "ζ = 1": [-53, 19, 19, 22, 23, 51, 52, 53, 54, 58, 58, 61, 73, 81, 92, 104, 110, 111, 117, 121, 123, 125, 126, 142, 147, 149, 153, 156, 198, 227]}, "(0, 0, ζ)": {"ζ = 0": [-69, 0, 0, 0, 37, 38, 41, 43, 58, 60, 63, 66, 71, 85, 86, 93, 94, 106, 109, 112, 124, 124, 127, 132, 149, 153, 156, 172, 183, 229], "ζ = 1/2*": [-36, 43, 51, 61, 70, 73, 75, 75, 78, 82, 86, 87, 93, 93, 102, 109, 112, 121, 127, 145, 153, 153, 155, 157, 162, 185, 188, 188, 198, 244], "ζ = 1": [-53, 19, 19, 22, 23, 51, 52, 53, 54, 58, 58, 61, 73, 81, 92, 104, 110, 111, 117, 121, 123, 125, 126, 142, 147, 149, 153, 156, 198, 227]}}, "density_of_states": {"bin_width_cm-1": 20, "percent_of_modes": [0, 3, 7, 18, 19, 11, 8, 16, 8, 4, 1, 1, 0], "percent_imaginary": 3.1}, "mean_frequency_cm-1": null, "zero_point_energy_meV_per_atom": null, "vibrational_entropy_J_per_K_mol_atoms": null, "isochoric_heat_capacity_J_per_K_mol_atoms": null}, "structure": {"cell": {"a": 4.07, "b": 29.217, "c": 4.345}, "sites": [["Ge", "2a", 0, 0, 0], ["Ge", "4d", 0, 0.2, 0.0633], ["Ge", "4d", 0, 0.4055, 0.0676], ["Te", "4d", 0, 0.099, 0.1328], ["Te", "4d", 0, 0.3021, 0.1307], ["S", "2b", 0, 0.5, 0.1501]], "relaxed_in": "r²SCAN+rVV10", "starting_structure": "a calculated one from the Alexandria database"}, "ground_state": {"method": "r²SCAN+rVV10", "program": "our DFT code", "energy_above_hull_meV_per_atom": 73, "magnetic_order": "none"}, "notes_on_the_results": {"notes": ["There are imaginary modes at 4 of the 5 wavevectors that were calculated. The lowest calculated mode is 69i cm⁻¹ at Γ. It has 66% of its kinetic energy on Ge, 22% on S and 12% on Te, and moves the atoms mostly along b. S moves furthest. So the crystal would distort at 0 K, unless zero-point motion prevents it. Heat can make such a structure stable, which harmonic phonons can't show.", "The sums over the modes don't count as values, since they need every mode to be real. With every imaginary mode, which is 3.1% of all, taken as a real one of the same size, the sums over the zone give a mean frequency of 110 cm⁻¹, a zero-point energy of 20.4 meV per atom, and at 298 K an entropy of 43.6 and a heat capacity of 24.3 J/(K·mol of atoms).", "The remaining notes are on the crystal's structure and ground state.", "In r²SCAN+rVV10, a gap as narrow as this crystal's is often half the real one, or less."]}, "run_times": {"this_property": ["Our DFT code, r²SCAN+rVV10 single point (10 atoms, 200 k-points): 44 s on 4 vCPUs (AMD EPYC).", "Our DFT code, r²SCAN+rVV10 single point, 81 runs: from 16 s (10 atoms, 200 k-points) to 69 s (20 atoms, 100 k-points) on 16 vCPUs (AMD EPYC), summing to 55 min.", "Our DFT code, r²SCAN DFPT permittivity and Born charges with their ground state (10 atoms, 192 k-points, 1,152-point k-mesh for the density and further k-points of its own for the field's response): 3.5 min on 16 vCPUs (AMD EPYC).", "phonopy, phonon spectrum and thermal properties from given force constants (10 atoms): 2 s on 4 vCPUs (AMD EPYC).", "phonopy, phonon density of states from given force constants (10 atoms): 2 s on 4 vCPUs (AMD EPYC).", "phonopy, phonon dispersion from given force constants (10 atoms): 1 s on 4 vCPUs (AMD EPYC).", "Together these used 16 vCPU-hours."]}}